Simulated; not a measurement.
{"material": "amorphous SiO₂/largely crystalline HfO₂ with an oxide layer of 75% Sm and 25% Zr", "family": "dipole layers between amorphous silica and largely crystalline hafnia", "design": {"dopant": "Zr", "codopant": "Sm", "share": 75}, "added_cations_1e14_per_cm2": {"Sm": 5.44, "Zr": 1.81}, "method": "Learned potentials made this structure. NEP89 quenched the two films, and PET-MAD relaxed them, and then, with every mass set to 25 u, melted the middle of the stack at 5000 K, held it at 3200 K for 4.5 ps, cooled it to 1400 K in 9 ps and then to 100 K, and relaxed it. r²SCAN in our DFT code at 500 eV (PAW, Γ point, dipole correction) then relaxed it for up to 12 steps, towards 0.12 eV/Å. Atoms tagged 0 stayed where the potentials put them, and those tagged 2 moved as one body. The undoped stacks' and crystalline oxides' values were calculated beforehand in our DFT code, with the same PAW files. A threshold shift is the vacuum step of a blank, which is the same stack with a layer of HfO₂, less this stack's. The learned potential is poor for open 4f shells, so it melted Y in place of Sm, and only the DFT relaxation tells the two apart. There Sm is trivalent, with its 4f electrons held in the core, so their levels are left out of the gap.", "check_against_measurements": "This method missed its check: for six elements, differences between mean shifts were 0.32 V off, where 0.25 was allowed and predicting no change gives 0.44. That supports a large change's direction, and not its size. The other quantities are unchecked. No measured shift was compared for Sm. No measured shift was compared for Zr.", "limits": "There is no silicon channel, gate metal or fixed charge, and the layer was put at the interface by hand. The potentials have no explicit long-range electrostatics. PET-MAD's energies favour large dipoles more than r²SCAN's do, so it probably exaggerates differences between layers. The slab's free faces can set its gap. The melt's height is fixed by an assumed volume for each oxide, which the added thickness mostly repeats.", "note": "This is one small glass. Its step scatters from glass to glass by 0.6 to 1.2 V, depending on the layer, so only the mean of many is a prediction. A state's shares are as our DFT code divides it among the atoms, and another division would give other shares.", "caution": "Some of these results are doubtful; see the notes after them.", "zero_of_the_shifts": "The blank only adds HfO₂ to HfO₂, which should shift nothing, yet its vacuum step lies 0.26 ± 0.05 V from that of the stack with no layer, for an unknown cause. So the zero of these shifts is unsure by about that much, and those from the blank were mostly more negative than the measured ones.", "threshold_shift_of_all_cells_V": {"mean": -0.406, "standard_error": 0.067, "cells": 128, "mean_from_the_stack_with_no_layer": -0.142}, "r2SCAN": {"vacuum_step_hafnia_less_silica_eV": 0.1, "slab_gap_eV": 3.795, "highest_filled_state_shares": {"O": 0.95, "Si": 0.0, "Hf": 0.04, "Zr": 0.0, "Sm": 0.0}, "lowest_empty_state_shares": {"O": 0.36, "Si": 0.03, "Hf": 0.05, "Zr": 0.55, "Sm": 0.01}, "threshold_shift_V": -1.929, "largest_force_left_eV_per_angstrom": 0.116, "dopants": {"Sm": {"effective_coordination_number": 5.38, "oxygen_bond_angstrom": 2.335, "share_of_its_oxygens_on_Si": 0.48, "share_of_its_oxygens_on_Hf": 0.56}, "Zr": {"effective_coordination_number": 4.14, "oxygen_bond_angstrom": 2.035, "share_of_its_oxygens_on_Si": 0.57, "share_of_its_oxygens_on_Hf": 0.29}}, "Si_O_Si_bridges": 39, "oxygens_on_one_Si": 18, "O_O_bonds": 0}, "structure_from_the_learned_potentials": {"cell_angstrom": [10.5, 10.5, 29.0], "elements": "O O Si O O Si O O O O Si Si O Si O O Si Si Si O Si O O O Si Si O O O O Si Si O O O O Si O O O O O Si O Si Si O Si O O O O Si O O O O O O O O Si O Si Si Si O O Si O O O O O Hf O O O O O O Hf Hf Hf Hf O Hf Hf O O O O O O O Hf O Hf O O O O O O Hf O Hf Hf O O Hf O Hf O O O O O Hf Hf Hf O O Hf O O O Hf O O O Hf Hf O O Hf O O O O Hf Hf O O O Zr Sm Zr Sm Sm O O Sm O O O O O O O O Sm O Sm O", "tags": "100111001101111001110010100101000110100000010100001100010110011111110101211221212111122111112222212112211222112221221111111122221112212212112222111111111111111111111", "positions_angstrom": [[8.21, 5.204, 13.47], [4.109, 6.675, 7.25], [1.584, 4.051, 7.774], [7.53, 1.754, 11.233], [5.756, 5.169, 16.448], [0.147, 3.192, 10.142], [2.352, 7.379, 5.497], [8.678, 5.124, 7.391], [5.425, 0.898, 9.83], [9.12, 3.462, 9.519], [1.629, 8.667, 6.218], [5.476, 7.497, 14.939], [8.083, 8.451, 13.616], [2.278, 8.592, 9.34], [3.804, 2.513, 15.546], [1.655, 8.47, 7.844], [7.398, 9.168, 8.307], [3.732, 7.106, 11.503], [8.592, 2.287, 15.209], [7.152, 5.038, 11.062], [3.836, 0.393, 6.075], [2.869, 3.189, 7.306], [3.256, 5.844, 12.399], [0.127, 3.354, 7.609], [3.705, 2.046, 13.952], [7.943, 5.652, 6.027], [7.91, 9.407, 5.207], [1.16, 9.557, 9.983], [6.96, 10.434, 7.387], [2.607, 7.294, 10.285], [5.672, 6.67, 7.67], [6.789, 10.482, 5.766], [5.194, 10.15, 5.525], [2.856, 1.048, 10.371], [3.926, 8.545, 12.295], [5.534, 3.272, 6.432], [6.711, 0.452, 10.728], [0.074, 8.82, 5.73], [6.182, 8.06, 8.366], [6.534, 6.389, 6.339], [7.602, 4.289, 5.154], [2.514, 9.981, 5.824], [3.943, 3.288, 6.076], [3.728, 9.328, 9.359], [9.007, 8.393, 5.932], [4.847, 9.706, 12.983], [3.984, 0.674, 7.681], [2.973, 6.073, 6.244], [8.116, 2.613, 7.057], [3.692, 1.853, 5.322], [10.398, 3.786, 11.609], [1.481, 3.995, 9.488], [9.042, 3.619, 7.905], [3.614, 4.779, 5.422], [7.008, 1.477, 5.121], [5.226, 6.73, 10.874], [8.846, 6.849, 5.38], [4.052, 0.513, 13.527], [8.94, 2.6, 13.644], [8.65, 8.45, 7.531], [5.913, 5.393, 8.638], [3.989, 0.424, 9.294], [3.739, 4.306, 18.06], [2.232, 6.844, 15.443], [1.326, 0.412, 10.854], [5.719, 5.243, 10.266], [6.069, 10.114, 11.997], [4.61, 4.129, 10.463], [7.038, 2.917, 5.891], [7.56, 9.824, 9.812], [1.665, 5.462, 6.996], [0.4, 1.609, 10.201], [0.435, 5.939, 23.872], [2.289, 5.198, 15.18], [2.499, 4.17, 19.64], [8.075, 7.68, 21.863], [5.354, 0.685, 22.059], [1.541, 6.062, 19.449], [8.119, 2.428, 23.818], [9.594, 7.667, 18.213], [0.429, 2.439, 23.877], [5.337, 9.637, 18.519], [2.848, 7.69, 19.717], [0.062, 5.892, 17.855], [5.224, 5.709, 18.38], [0.428, 9.442, 23.879], [6.827, 4.18, 23.445], [8.34, 7.72, 19.77], [9.367, 9.462, 20.278], [3.876, 0.506, 18.079], [5.499, 9.026, 14.334], [7.0, 6.286, 19.18], [8.075, 4.177, 21.86], [8.119, 9.425, 23.824], [5.354, 4.185, 22.055], [1.577, 7.69, 23.45], [0.104, 0.687, 22.061], [2.533, 0.716, 19.566], [2.825, 7.696, 21.863], [9.228, 4.239, 18.271], [1.54, 7.087, 16.895], [8.075, 0.676, 21.865], [5.354, 7.688, 22.057], [9.197, 0.666, 18.177], [7.715, 5.432, 15.469], [0.102, 7.689, 22.063], [4.239, 2.435, 22.344], [6.825, 7.68, 23.448], [1.237, 2.499, 19.902], [6.448, 9.665, 16.933], [1.575, 0.69, 23.453], [8.124, 5.924, 23.818], [9.49, 2.434, 22.347], [3.808, 2.428, 20.018], [5.678, 2.433, 23.872], [2.87, 9.441, 23.823], [7.577, 3.453, 15.718], [1.165, 3.998, 17.742], [7.962, 4.388, 19.762], [7.747, 9.434, 15.431], [10.318, 2.416, 18.397], [6.212, 3.918, 19.001], [1.666, 9.253, 19.249], [8.007, 0.497, 19.767], [2.826, 4.188, 21.859], [2.875, 5.94, 23.813], [2.873, 2.443, 23.821], [9.492, 5.934, 22.346], [3.994, 9.483, 20.26], [1.295, 1.047, 17.838], [6.905, 9.16, 19.713], [9.488, 9.436, 22.35], [6.824, 0.68, 23.45], [4.403, 7.678, 18.341], [5.682, 5.933, 23.869], [4.242, 5.936, 22.341], [9.294, 5.93, 20.283], [0.104, 4.184, 22.061], [4.037, 5.839, 20.199], [6.289, 1.035, 18.993], [1.58, 4.187, 23.448], [4.238, 9.437, 22.348], [5.677, 9.433, 23.876], [2.825, 0.694, 21.866], [7.82, 0.878, 15.176], [7.82, 6.876, 12.369], [4.426, 4.798, 14.713], [8.389, 3.472, 12.024], [0.169, 9.569, 17.604], [4.983, 2.43, 17.947], [9.57, 7.262, 11.888], [8.924, 2.437, 20.124], [10.438, 8.762, 13.388], [6.834, 7.421, 15.851], [0.922, 10.491, 12.332], [3.951, 7.115, 15.443], [1.556, 7.726, 14.31], [9.487, 5.784, 16.129], [9.991, 2.383, 16.085], [2.195, 2.526, 13.546], [9.72, 9.303, 15.609], [1.52, 3.169, 15.697], [5.842, 6.344, 13.838], [2.936, 3.836, 11.657], [4.59, 3.17, 13.153]]}, "structure_after_r2SCAN": {"cell_angstrom": [10.5, 10.5, 29.0], "elements": "O O Si O O Si O O O O Si Si O Si O O Si Si Si O Si O O O Si Si O O O O Si Si O O O O Si O O O O O Si O Si Si O Si O O O O Si O O O O O O O O Si O Si Si Si O O Si O O O O O Hf O O O O O O Hf Hf Hf Hf O Hf Hf O O O O O O O Hf O Hf O O O O O O Hf O Hf Hf O O Hf O Hf O O O O O Hf Hf Hf O O Hf O O O Hf O O O Hf Hf O O Hf O O O O Hf Hf O O O Zr Sm Zr Sm Sm O O Sm O O O O O O O O Sm O Sm O", "tags": "100111001101111001110010100101000110100000010100001100010110011111110101211221212111122111112222212112211222112221221111111122221112212212112222111111111111111111111", "positions_angstrom": [[8.165, 5.048, 13.366], [4.109, 6.675, 7.25], [1.584, 4.051, 7.774], [7.552, 1.661, 11.2], [5.758, 5.029, 16.277], [0.146, 3.085, 10.056], [2.352, 7.379, 5.497], [8.678, 5.124, 7.391], [5.431, 0.842, 9.811], [9.111, 3.425, 9.506], [1.629, 8.667, 6.218], [5.445, 7.337, 14.812], [7.971, 8.321, 13.359], [2.317, 8.512, 9.327], [3.935, 2.267, 15.358], [1.655, 8.47, 7.844], [7.398, 9.168, 8.307], [3.74, 6.96, 11.436], [8.533, 2.121, 15.087], [7.084, 4.828, 10.994], [3.836, 0.393, 6.075], [2.869, 3.189, 7.306], [3.238, 5.721, 12.334], [0.127, 3.354, 7.609], [3.754, 1.852, 13.776], [7.943, 5.652, 6.027], [7.91, 9.407, 5.207], [1.203, 9.42, 10.047], [6.96, 10.434, 7.387], [2.664, 7.159, 10.172], [5.672, 6.67, 7.67], [6.789, 10.482, 5.766], [5.194, 10.15, 5.525], [2.835, 0.995, 10.324], [3.898, 8.412, 12.173], [5.534, 3.272, 6.432], [6.711, 0.385, 10.712], [0.074, 8.82, 5.73], [6.182, 8.06, 8.366], [6.534, 6.389, 6.339], [7.602, 4.289, 5.154], [2.514, 9.981, 5.824], [3.943, 3.288, 6.076], [3.742, 9.283, 9.327], [9.007, 8.393, 5.932], [4.832, 9.542, 12.871], [3.984, 0.674, 7.681], [2.973, 6.073, 6.244], [8.116, 2.613, 7.057], [3.692, 1.853, 5.322], [10.484, 3.592, 11.56], [1.466, 3.963, 9.453], [9.042, 3.619, 7.905], [3.614, 4.779, 5.422], [7.008, 1.477, 5.121], [5.251, 6.592, 10.856], [8.846, 6.849, 5.38], [3.978, 0.307, 13.368], [8.966, 2.463, 13.554], [8.65, 8.45, 7.531], [5.913, 5.393, 8.638], [3.993, 0.381, 9.283], [3.672, 4.107, 17.776], [2.184, 6.671, 15.337], [1.3, 0.361, 10.784], [5.669, 5.092, 10.22], [6.058, 9.996, 11.924], [4.517, 4.023, 10.308], [7.038, 2.917, 5.891], [7.596, 9.796, 9.796], [1.665, 5.462, 6.996], [0.4, 1.5, 9.982], [0.386, 5.737, 23.619], [2.239, 5.033, 15.1], [2.463, 3.954, 19.403], [8.026, 7.478, 21.61], [5.306, 0.483, 21.805], [1.507, 5.894, 19.281], [8.07, 2.227, 23.564], [9.511, 7.508, 17.954], [0.38, 2.237, 23.624], [5.286, 9.431, 18.291], [2.795, 7.515, 19.475], [-0.024, 5.71, 17.791], [5.166, 5.519, 18.194], [0.379, 9.24, 23.625], [6.778, 3.978, 23.192], [8.289, 7.536, 19.526], [9.325, 9.249, 20.038], [3.837, 0.29, 17.822], [5.473, 8.876, 14.218], [6.967, 6.084, 18.931], [8.026, 3.976, 21.606], [8.07, 9.223, 23.57], [5.305, 3.983, 21.802], [1.528, 7.488, 23.196], [0.055, 0.485, 21.808], [2.526, 0.559, 19.333], [2.776, 7.494, 21.609], [9.108, 4.018, 18.016], [1.501, 6.971, 16.789], [8.026, 0.475, 21.612], [5.305, 7.486, 21.804], [9.196, 0.452, 17.966], [7.74, 5.258, 15.374], [0.053, 7.488, 21.809], [4.19, 2.234, 22.091], [6.776, 7.478, 23.194], [1.187, 2.252, 19.71], [6.383, 9.49, 16.691], [1.526, 0.488, 23.199], [8.075, 5.722, 23.565], [9.441, 2.232, 22.093], [3.769, 2.242, 19.764], [5.629, 2.231, 23.619], [2.821, 9.239, 23.569], [7.491, 3.273, 15.571], [1.076, 3.862, 17.693], [7.886, 4.198, 19.532], [7.669, 9.281, 15.182], [10.232, 2.228, 18.231], [6.127, 3.743, 18.832], [1.649, 9.111, 19.042], [7.973, 0.276, 19.535], [2.777, 3.986, 21.606], [2.826, 5.738, 23.56], [2.824, 2.241, 23.567], [9.443, 5.732, 22.092], [3.972, 9.293, 20.017], [1.324, 1.007, 17.507], [6.864, 8.947, 19.459], [9.439, 9.235, 22.096], [6.775, 0.478, 23.196], [4.353, 7.484, 18.114], [5.633, 5.732, 23.616], [4.193, 5.735, 22.087], [9.298, 5.73, 19.974], [0.055, 3.983, 21.808], [3.986, 5.634, 19.952], [6.261, 0.807, 18.777], [1.531, 3.985, 23.194], [4.189, 9.235, 22.094], [5.628, 9.231, 23.622], [2.776, 0.492, 21.612], [7.73, 0.736, 14.989], [7.674, 6.693, 12.216], [4.396, 4.624, 14.521], [8.425, 3.374, 11.976], [0.224, 9.366, 17.281], [5.047, 2.224, 17.57], [9.42, 7.014, 11.648], [8.862, 2.238, 19.891], [10.385, 8.59, 13.133], [6.851, 7.241, 15.655], [0.828, 10.539, 12.253], [3.91, 6.977, 15.298], [1.514, 7.55, 14.19], [9.522, 5.588, 15.969], [9.902, 2.19, 15.98], [2.236, 2.374, 13.462], [9.641, 9.139, 15.291], [1.566, 2.851, 15.706], [5.783, 6.252, 13.641], [2.789, 3.679, 11.567], [4.629, 2.927, 12.927]]}, "notes_on_the_results": {"known_limit": "Where our DFT code holds a lanthanide's 4f shell in the core, it uses pslibrary's PAW files with an added f projector. That projector was set by agreement with VASP, so a repeat in VASP isn't wholly independent. "}, "run_times": ["melt and quench of 2 cells with the learned potential PET-MAD, 64 runs (165 atoms): 2,221 to 6,675 s each on 4 vCPUs (AMD EPYC, Intel Xeon).", "r²SCAN relaxation in our DFT code, 128 runs (165 atoms): 161 to 1,222 s each on 16 vCPUs (AMD EPYC, Intel Xeon).", "HSE06 single point in our DFT code, 4 runs (165 atoms): 526 to 1,057 s each on 16 vCPUs (AMD EPYC, Intel Xeon)."]}